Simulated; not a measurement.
{"formula": "Sb2S3", "space_group": "Pnma", "property": "the formation energy and the cohesive energy", "method": {"name": "the RPA on formation and cohesion, starting from the crystal as relaxed in r²SCAN+rVV10", "program": "VASP 6.6.1", "as_run": ["VASP calculated the energy by the RPA, with exact exchange, on r²SCAN's orbitals, for the structure that r²SCAN+rVV10 relaxed, and moved no atom."], "by_quantity": ["formation energy, cohesive energy: RPA"], "in_general": "Exact exchange plus correlation in the random-phase approximation (RPA), on r²SCAN's orbitals, for the relaxed crystal, its elements and most free atoms, without vibrations. It takes metals and magnets. In our tests it missed 41 measured formation enthalpies by 0.05 eV per atom on average, and r²SCAN by 0.07. Twelve light insulators' cohesive energies were 0.1 to 0.4 eV per atom below the measurements in Goldzak et al. (2022). VASP gives the exchange and correlation energies. In a second check, our DFT code repeats them for the crystal and most elements, but no free atom. Our own scripts combine and extrapolate runs with several cutoffs, k-meshes, boxes and frozen cores.", "caveats": ["The error is judged from the changes with the k-mesh and from tests against a second program. The cohesive energy's error also has an allowance for the free atoms, which is largest, and partly a guess, for an open d shell. Both errors leave out the RPA's own error.", "The RPA's orbitals, r²SCAN's and not PBEsol's, were chosen here partly because they matched measured energies and volumes slightly better, in tests that may have included this crystal."]}, "notes": ["VASP calculated the energy by the RPA, with exact exchange, on r²SCAN's orbitals, for the structure that r²SCAN+rVV10 relaxed, and moved no atom.", "The error is judged from the changes with the k-mesh and from tests against a second program. The cohesive energy's error also has an allowance for the free atoms, which is largest, and partly a guess, for an open d shell. Both errors leave out the RPA's own error. Between two forms of one formula the elements cancel, which usually leaves an error of 0.01 to 0.025 eV per atom. The calculations went as far as 16 k-points for Sb₂S₃."], "values": {"formation_energy_by_the_RPA_in_eV_per_atom": -0.31, "cohesive_energy_by_the_RPA_in_eV_per_atom": 3.04}, "structure": {"cell": {"a": 11.479, "b": 3.842, "c": 11.214}, "sites": [["Sb", "4c", 0.0289, 0.25, 0.1732], ["Sb", "4c", 0.3526, 0.25, 0.965], ["S", "4c", 0.0496, 0.25, 0.6223], ["S", "4c", 0.2046, 0.25, 0.3091], ["S", "4c", 0.376, 0.25, 0.5608]], "relaxed_in": "r²SCAN+rVV10", "starting_structure": "a measured one from the Crystallography Open Database"}, "notes_on_the_results": {"notes": ["Formation energy by the RPA: −0.31 ± 0.03 eV per atom, from rhombohedral Sb (space group R-3m) and orthorhombic S₈ (space group Fddd), whose energies were found beforehand. That form of S is over our size limit for this set-up of the RPA, so its energy is taken as that of rhombohedral S₆ (space group R-3), less the 40 meV per atom by which r²SCAN+rVV10 puts that above it. Solid Sb and S are as r²SCAN+rVV10 relaxed them.", "r²SCAN+rVV10 itself gives a formation energy of −0.319 eV per atom.", "Cohesive energy by the RPA: 3.04 ± 0.06 eV per atom, from free atoms, without zero-point motion. For comparison, it gives 2.73 for rhombohedral Sb and 2.73 for orthorhombic S₈, in eV per atom.", "r²SCAN+rVV10 itself gives a cohesive energy of 3.28 eV per atom. On the same structure as the RPA, exact exchange alone gives 0.8 eV per atom."], "on_the_method": {"uncertainty_of_the_calculation": {"formation energy": "0.03 eV per atom", "cohesive energy": "0.06 eV per atom"}}}, "run_times": {"this_calculation": ["Choice of k-meshes: 2 s on 4 vCPUs (Intel Xeon).", "VASP, r²SCAN ground state, 4 runs (20 atoms): from 47 s (3 k-points) to 15 min (432 k-points) on 16 vCPUs, summing to 19 min.", "VASP, RPA@r²SCAN total energy with its ground state (20 atoms, 3 k-points, 400 eV cutoff, all bands, 267 eV response cutoff): 3.1 h on 32 vCPUs (AMD EPYC).", "VASP, EXX@r²SCAN energy with its ground state, 2 runs (20 atoms, 3 k-points): 95 s to 1.7 min each on 16 vCPUs.", "VASP, RPA@r²SCAN total energy at reduced cutoffs with its ground state, 3 runs (20 atoms, 320 eV cutoff, bands to 220 eV, 150 eV response cutoff): from 9.4 min (3 k-points) to 7.5 h (16 k-points) on 32 vCPUs, summing to 8.4 h.", "Together these used 376 vCPU-hours."]}}